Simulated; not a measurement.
{"formula": "Y2CoAuAl4", "space_group": "Amm2", "property": "electric field gradients and quadrupole couplings", "method": {"name": "r²SCAN", "program": "dft", "known_error": "These runs use's own PAW data, which differ from the ground state's."}, "notes": ["The gradients are for atoms at rest. Vzz is the tensor's principal value of largest size. A coupling is the size of eQVzz/h, for the isotope's tabulated quadrupole moment Q (Stone, IAEA, INDC(NDS)-0833, 2021). A site's number counts its element's sites in the structure's order.", "Spin–orbit coupling is left out, which can move the gradients at and beside Au. In our tests it moved some heavy elements' by next to nothing, and Bi's in Bi₂Se₃ by over half.", "The remaining notes are on the crystal's structure and ground state.", "r²SCAN puts the magnetic metals Cr, Fe and Co too low in energy beside many of their compounds, so one that has been made can seem unstable, most of all where that element is among its competing phases."], "caution": "Some of these results are doubtful; see the notes after them.", "structure": {"cell": {"a": 6.981, "b": 4.146, "c": 10.359}, "sites": [["Y", "2a", 0, 0, 0], ["Y", "2b", 0.5, 0, 0.1265], ["Co", "2a", 0, 0, 0.2717], ["Au", "2b", 0.5, 0, 0.8455], ["Al", "4c", 0.1833, 0, 0.7144], ["Al", "4c", 0.2889, 0, 0.4037]], "relaxed_in": "r²SCAN", "starting_structure": "a calculated one from the Open Quantum Materials Database"}, "values": {"sites": {"Y1": {"Vzz_1e21_V_per_m2": -9.22, "asymmetry": 0.8}, "Y2": {"Vzz_1e21_V_per_m2": -6.68, "asymmetry": 0.56}, "Co": {"Vzz_1e21_V_per_m2": 2.82, "asymmetry": 0.5, "isotope": "59Co", "quadrupole_coupling_size_MHz": 28.6, "highest_NQR_line_MHz": 5.97}, "Au": {"Vzz_1e21_V_per_m2": 15.4, "asymmetry": 0.3, "Vzz_axis": "along a", "isotope": "197Au", "quadrupole_coupling_size_MHz": 204, "highest_NQR_line_MHz": 104}, "Al1": {"Vzz_1e21_V_per_m2": 2.62, "asymmetry": 0.45, "isotope": "27Al", "quadrupole_coupling_size_MHz": 9.28, "highest_NQR_line_MHz": 2.68}, "Al2": {"Vzz_1e21_V_per_m2": 1.7, "asymmetry": 0.83, "isotope": "27Al", "quadrupole_coupling_size_MHz": 6.03, "highest_NQR_line_MHz": 1.64}}}, "ground_state": {"method": "r²SCAN", "program": "dft", "energy_above_hull_meV_per_atom": 74, "magnetic_order": "none"}, "notes_on_the_results": {"notes": ["By Löwdin's projections in the DFT code, Au's d orbitals hold 9.48 electrons, and dxy + dx²−y² − (dxz + dyz)/2 − dz² is +0.02, with z along the axis of Vzz. These counts move charge from anions to cations, so they compare only between sites with like neighbours, and to about 0.03 electron. A positive imbalance makes Vzz more positive, but uneven p orbitals, which aren't counted, often outweigh it.", "The gradient at Au is less sure than the known error says. Those of linear gold(I) were 11 to 38% too small, and those of square-planar gold(III) up to 1.9 mm/s off, most of all where the measured one is near zero.", "At Y1, Y2, Co, Al1 and Al2, a coarser mesh of k-points may change the gradient by up to a quarter, or by 0.04 × 10²¹ V/m² where it is small.", "Where the asymmetry is near 1, Vzz's sign and axis say little."]}, "run_times": {"this_property": ["r²SCAN single point with electric field gradients (8 atoms, 2,700 k-points): 2.5 min on 4 vCPUs (Intel Xeon).", "r²SCAN single point with electric field gradients on a coarser k-mesh as a check (8 atoms, 1,344 k-points): 43 s on 4 vCPUs (Intel Xeon).", "r²SCAN single point (8 atoms, 576 k-points): 27 s on 4 vCPUs (AMD EPYC).", "Together these used 15 vCPU-minutes."]}}